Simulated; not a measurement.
{"material": "Two layers of HfS₂, antiparallel, at −2% biaxial strain", "series": ["Two layers of HfS₂, antiparallel: the biaxial strain changes"], "method": "Plane-wave PAW DFT in VASP, with static nuclei and a dipole correction, for a free-standing stack. It's relaxed in r²SCAN+rVV10 at 380 eV and 12×12 k-points, and again in each of rev-vdW-DF2, optB86b-vdW and LDA, on that method's own lattice. The lattice is the lone layer's, with the stated strain (positive is tensile). HSE06-D3(BJ) gives single points on the r²SCAN+rVV10 structures, at 350 eV and 9×9 k-points. Levels are generalised Kohn–Sham ones, on the mesh and the lines of symmetry, or for HSE06 on its mesh and at the main method's edges and valleys. Spin–orbit coupling is left out unless it's named, and starts with spin were tried in r²SCAN+rVV10. Each layer's type of structure is assumed, and it may never have been made in that form. The whole upper layer is shifted along the cell's long diagonal, and at each shift only its mean place in the plane is held. Each stacking keeps its symmetry, which in the hollows is threefold. Barriers and stresses are read from a Fourier series through those energies and slopes. Real bilayers switch by moving their walls, so the barrier gives no coercive field. The FFT grids are set by hand, so that compared runs share them, and VASP warns wherever one is under its accurate size.", "definitions": "In the eclipsed stacking the facing anions lie over each other, and the hollow ones are a third and two thirds of the cell's long diagonal from it. A stacking's letters are its planes' sites from the bottom, with capitals for the anions and a space between layers. Two layers are parallel if the sites run the same way from the first plane of each to its second. The binding energy is against the layers alone on the same lattice, per area of one interface, and a spacing is between the facing planes of atoms. The potential's step is the electrostatic potential in the vacuum above less that below, and so is positive where the dipole points up. An electron's vacuum level is that much higher below than above. The polarisation is the dipole per area, which is ε₀ times the step. The moved electrons are those that cross the middle of a gap as the layers are put together.", "known_errors": ["Against measurements, r²SCAN+rVV10's mean absolute error, as a share of their mean, is 16% for the steps of BN's and four dichalcogenides' parallel stacks of 2 to 6 layers (chiefly Wang et al., arXiv:2108.07659, and Cao et al., arXiv:2407.20303; 14 values, mostly too low; 18% in changes between like cases, with 13 of 16 the right way; mark met); 2.8% for a BN bilayer's steps up to 1.7 GPa (arXiv:2609.30491; 5 values, mostly too high; 13% in changes between like cases, with 10 of 10 the right way; mark met); 6% for the splittings at K between the layers of WSe₂ (2 values; 36% in changes between like cases, with 1 of 1 the right way; mark met); 7% for bilayers' shear modes (10 values, mostly too low; 29% in changes between like cases, with 4 of 4 the right way; mark met); 6% for their breathing modes (7 values, mostly too low; 48% in changes between like cases, with 5 of 5 the right way; mark met); 51% for a shear wall's width in WS₂ (Weston et al., arXiv:1911.12664, who don't define it; 1 value, too high; mark missed); 0.3% for hexagonal layers' lattice constants, against their bulk crystals' (11 values, mostly too high; 2.2% in changes between like cases, with 53 of 53 the right way; mark met); 1.6% for the distances between layers' middles, against their bulk crystals' (13 values, mostly too high; 3.4% in changes between like cases, with 67 of 67 the right way; mark met). The marks are our own, and were set beforehand.", "Barriers and binding energies weren't checked against measurements. In an early sample of these bilayers, the bridge's energy differs from the RPA's by 6% (40 cases, and 30% at worst) in r²SCAN+rVV10, and by 77% (40 cases, mostly above, and 124% at worst) in HSE06-D3(BJ). Neither the RPA nor HSE06-D3(BJ) has its own spacings, on which that energy depends steeply.", "The LDA has no long-range dispersion. Its binding energies in an early sample of bilayers differ from r²SCAN+rVV10's by 34% (144 cases, mostly below, and 50% at worst).", "In an early sample, Quantum ESPRESSO differs from VASP by 7% (47 cases, mostly below, and at worst −9.9 against +1.9 mV) in the step, and 11% (56 cases, mostly below, and 18% at worst) in the bridge's energy. Each such percentage is the sum of the differences' sizes over the sum of the values'. A later case can differ by more than the sample's worst.", "A Janus layer's own step differs between the codes through Quantum ESPRESSO's potentials, which were made for PBE. In one MoSSe layer its step is 11% under VASP's with PseudoDojo's and 5% over with SG15's, while harder potentials move VASP's by under 2%.", "Band edges and gaps weren't checked against measurements. These methods' gaps, HSE06's included, are usually under a free layer's quasiparticle gap."], "layers_from_the_bottom": [{"layer": "HfS₂", "structure": "octahedral (T)", "r²SCAN+rVV10": {"own_lattice_constant_A": 3.627, "strain_percent": -2.0, "size_of_its_own_step_V": 0.0}}], "symmetry": "The two hollow stackings are each other's mirror images, with the same energy and opposite dipoles. So only the first is listed, and the bridge and the eclipsed stacking have no vertical dipole.", "lattice_constant_A": {"r²SCAN+rVV10": 3.555, "rev-vdW-DF2": 3.545, "optB86b-vdW": 3.54, "LDA": 3.493}, "binding_energy_in_the_lower_hollow_meV_per_A2": {"r²SCAN+rVV10": 17.06, "LDA": 11.28}, "stackings": {"first hollow": {"sites": "AbC AcB", "spacing_A": {"r²SCAN+rVV10": 3.092, "rev-vdW-DF2": 3.008, "optB86b-vdW": 3.018, "LDA": 2.876}, "potential's_step_mV": {"r²SCAN+rVV10": 48.6, "rev-vdW-DF2": 66.6, "optB86b-vdW": 64.9, "LDA": 97.1, "HSE06-D3(BJ)": 38.7}, "upward_force_left_on_the_upper_layer_eV_per_A_per_cell": {"HSE06-D3(BJ)": -0.106}, "electrons_moved_up_1e12_per_cm2": {"r²SCAN+rVV10": [-1.14]}, "rise_of_the_mean_potential_at_the_atoms_between_the_layers_mV": {"r²SCAN+rVV10": 39.9, "rev-vdW-DF2": 55.8, "rev-vdW-DF2 with spin–orbit coupling": 55.8, "optB86b-vdW": 54.6, "LDA": 80.3, "HSE06": 31.2}, "shear_mode_of_rigid_layers_per_cm": {"r²SCAN+rVV10": 13.3, "rev-vdW-DF2": 13.5, "optB86b-vdW": 13.4, "LDA": 13.2}, "breathing_mode_of_rigid_layers_per_cm": {"r²SCAN+rVV10": 30.7, "rev-vdW-DF2": 32.1, "optB86b-vdW": 31.7, "LDA": 33.4}, "gap_eV": {"r²SCAN+rVV10": 1.28, "rev-vdW-DF2": 0.841, "rev-vdW-DF2 with spin–orbit coupling": 0.766, "optB86b-vdW": 0.838, "LDA": 0.574, "HSE06": 1.745}, "valence_and_conduction_edges_against_the_vacuum_above_eV": {"r²SCAN+rVV10": [-6.496, -5.216], "rev-vdW-DF2": [-6.277, -5.436], "rev-vdW-DF2 with spin–orbit coupling": [-6.206, -5.44], "optB86b-vdW": [-6.237, -5.399], "LDA": [-6.118, -5.545], "HSE06": [-6.788, -5.042]}, "their_places": {"r²SCAN+rVV10": ["Γ, with 77% and 23% on the layers from the bottom", "M, with 2% and 98% on the layers from the bottom"], "rev-vdW-DF2 with spin–orbit coupling": ["Γ, with 80% and 20% on the layers from the bottom", "M, with 2% and 98% on the layers from the bottom"], "HSE06": ["Γ, with 72% and 28% on the layers from the bottom", "M, with 7% and 93% on the layers from the bottom"]}}, "bridge": {"sites": "midway between the hollows", "energy_over_the_first_hollow_meV_per_cell": {"r²SCAN+rVV10": 11.32, "LDA": 10.2, "HSE06-D3(BJ)": 16.27}, "spacing_A": {"r²SCAN+rVV10": 3.159, "LDA": 2.955}, "upward_force_left_on_the_upper_layer_eV_per_A_per_cell": {"HSE06-D3(BJ)": -0.101}}, "eclipsed": {"sites": "AbC CbA", "energy_over_the_first_hollow_meV_per_cell": {"r²SCAN+rVV10": 60.63, "optB86b-vdW": 58.9, "LDA": 48.84, "HSE06-D3(BJ)": 94.99}, "spacing_A": {"r²SCAN+rVV10": 3.576, "rev-vdW-DF2": 3.466, "optB86b-vdW": 3.47, "LDA": 3.343}, "upward_force_left_on_the_upper_layer_eV_per_A_per_cell": {"HSE06-D3(BJ)": -0.096}}}, "sliding_between_the_hollows": {"change_in_the_step_from_the_first_to_the_second_mV": {"r²SCAN+rVV10": -97.1, "rev-vdW-DF2": -133.1, "optB86b-vdW": -129.9, "LDA": -194.2, "HSE06-D3(BJ)": -77.5}, "half_the_change_in_polarisation_pC_per_m": {"r²SCAN+rVV10": 0.43, "rev-vdW-DF2": 0.589, "optB86b-vdW": 0.575, "LDA": 0.86, "HSE06-D3(BJ)": 0.343}, "methods_agree_on_that_change's_sign": "yes", "barrier_from_the_lower_hollow_meV_per_cell": {"r²SCAN+rVV10": 11.32, "LDA": 10.2}, "barrier_from_the_lower_hollow_meV_per_A2": {"r²SCAN+rVV10": 1.034, "LDA": 0.966}, "largest_shear_stress_out_of_the_lower_hollow_MPa": {"r²SCAN+rVV10": 253.0, "optB86b-vdW": 251.0, "LDA": 242.0}}, "lone_wall_between_opposite_domains": {"model": "These are worked out from each method's sliding curve and the layer's stiffness, by the continuum Frenkel–Kontorova model of two flat sheets that share the strain, and not from a cell with a wall in it. A shear wall runs along the slip, and a tensile one across it. The width is the slip over its steepest gradient.", "layer's_C11_and_C12_N_per_m": {"r²SCAN+rVV10": [101.7, 21.2], "rev-vdW-DF2": [94.2, 19.5], "optB86b-vdW": [95.0, 19.9], "LDA": [97.3, 20.4]}, "shear_wall's_energy_eV_per_nm": {"r²SCAN+rVV10": 0.694, "rev-vdW-DF2": 0.668, "optB86b-vdW": 0.665, "LDA": 0.65}, "shear_wall's_width_nm": {"r²SCAN+rVV10": 5.06, "rev-vdW-DF2": 4.87, "optB86b-vdW": 4.89, "LDA": 5.03}, "tensile_wall's_energy_eV_per_nm": {"r²SCAN+rVV10": 1.102, "rev-vdW-DF2": 1.06, "optB86b-vdW": 1.058, "LDA": 1.033}, "tensile_wall's_width_nm": {"r²SCAN+rVV10": 8.04, "rev-vdW-DF2": 7.73, "optB86b-vdW": 7.78, "LDA": 8.0}}, "r²SCAN+rVV10_along_the_long_diagonal": {"shift_from_the_eclipsed_stacking_A": [0.0, 1.026, 2.052, 2.565, 3.078], "energy_meV_per_cell": [60.63, 36.15, 0.0, 6.32, 11.32], "spacing_A": [3.576, 3.347, 3.092, 3.131, 3.159], "potential's_step_mV": [0.0, 11.2, 48.6, 33.7, 0.0]}, "r²SCAN+rVV10_structure_in_the_first_hollow": {"cell_A": [[3.0783, -1.7773, 0.0], [3.0783, 1.7773, 0.0], [0.0, 0.0, 24.0]], "fractional_positions": {"S": "0.0000 0.0000 0.3130; 0.6667 0.6667 0.4356; 0.0000 0.0000 0.5644; 0.3333 0.3333 0.6869", "Hf": "0.3333 0.3333 0.3743; 0.6667 0.6667 0.6257"}}, "run_times": ["r²SCAN+rVV10 relaxation in VASP, 8 runs (3 to 6 atoms): 50 to 546 s each on 8 vCPUs (AMD EPYC).", "r²SCAN+rVV10 relaxation in VASP, 4 runs (6 atoms): 297 to 447 s each on 16 vCPUs (AMD EPYC).", "r²SCAN+rVV10 single point and bands in VASP (6 atoms): 122 s on 16 vCPUs (AMD EPYC).", "r²SCAN+rVV10 single points in VASP (6 atoms): 691 s on 8 vCPUs (AMD EPYC).", "rev-vdW-DF2 relaxation in VASP, 10 runs (3 to 6 atoms): 27 to 522 s each on 8 vCPUs (AMD EPYC, Intel Xeon).", "rev-vdW-DF2 single point and bands in VASP (6 atoms): 90 s on 8 vCPUs (Intel Xeon).", "rev-vdW-DF2 single point and bands with spin–orbit coupling in VASP (6 atoms): 364 s on 16 vCPUs (AMD EPYC).", "rev-vdW-DF2 single points in VASP (6 atoms): 250 s on 8 vCPUs (Intel Xeon).", "optB86b-vdW relaxation in VASP, 10 runs (3 to 6 atoms): 32 to 306 s each on 8 vCPUs (AMD EPYC, Intel Xeon).", "optB86b-vdW single point and bands in VASP (6 atoms): 154 s on 8 vCPUs (Intel Xeon).", "optB86b-vdW single points in VASP (6 atoms): 347 s on 8 vCPUs (AMD EPYC).", "LDA relaxation in VASP, 10 runs (3 to 6 atoms): 15 to 805 s each on 8 vCPUs (AMD EPYC, Intel Xeon).", "LDA single point and bands in VASP (6 atoms): 75 s on 8 vCPUs (Intel Xeon).", "LDA single points in VASP (6 atoms): 149 s on 8 vCPUs (AMD EPYC).", "HSE06-D3(BJ) single point in VASP, 3 runs (6 atoms): 605 to 1,531 s each on 32 vCPUs (AMD EPYC).", "r²SCAN+rVV10 single points with spin in VASP (6 atoms): 582 s on 8 vCPUs (AMD EPYC).", "r²SCAN+rVV10 single points of the layers, together and alone, in VASP (6 atoms): 190 s on 8 vCPUs (Intel Xeon)."]}